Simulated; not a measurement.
{"formula": "SiTe2", "space_group": "P-3m1", "property": "plasma frequency and Fermi velocity", "method": {"name": "r²SCAN+rVV10", "program": "The DFT code and BoltzTraP2 26.3.1", "known_error": "In our tests on 28 metals, its plasma frequencies missed the measured ones by 13% in the median and were mostly too high, most of all in the magnets Fe and FeSn, at 1.7 and 2.6 times the measured."}, "notes": ["BoltzTraP2 interpolated the bands from 294 irreducible k-points. The sums over the Fermi surface are at 300 K, without spin–orbit coupling. The plasma frequency is Drude's, unscreened. All electrons are taken to have one mean free path λ, which isn't calculated. Correlations that make electrons heavier are left out.", "The remaining notes are on the crystal's structure and ground state.", "A real form can lie above another if it is made at high pressure or temperature. DFT can also misrank two forms, as r²SCAN puts rutile above anatase, and hcp Co above bcc."], "structure": {"cell": {"a": 3.788, "c": 6.74}, "sites": [["Si", "1a", 0, 0, 0], ["Te", "2d", "1/3", "2/3", 0.2386]], "relaxed_in": "r²SCAN+rVV10", "starting_structure": "a calculated one from the Materials Project"}, "values": {"plasma_frequency_eV": 3.43, "rms_fermi_velocity_1e5_m_per_s": 4.89, "resistivity_times_mean_free_path_1e-16_ohm_m2": 23.3, "lowest_plasma_frequency_eV": 1.66, "highest_plasma_frequency_eV": 4.04, "resistivity_times_mean_free_path_along_best_axis_1e-16_ohm_m2": 17.0, "resistivity_times_mean_free_path_along_worst_axis_1e-16_ohm_m2": 92.2}, "ground_state": {"method": "r²SCAN+rVV10", "program": "dft", "energy_above_hull_meV_per_atom": 122, "magnetic_order": "none"}, "notes_on_the_results": {"notes": ["The plasma frequency is 4.04 eV in the ab plane and 1.66 along c, with a root mean square of 3.43.", "The resistivity times λ is 17.0 × 10⁻¹⁶ Ω m² in the ab plane and 92.2 along c, with a harmonic mean of 23.3.", "The remaining notes are on the crystal's structure and ground state.", "The crystal lies 122 meV per atom above another structure of this formula, one built by analogy with a form of SiS₂, in space group P2_1/c, whose strongest bonds, judged by their lengths, form a three-dimensional network."]}, "run_times": {"this_property": ["r²SCAN+rVV10 single point with band energies, 3 runs (3 atoms, 648 k-points): from 11 s (bands at 107 k-points) to 13 s (bands at 294 k-points) on 4 vCPUs, summing to 35 s.", "BoltzTraP2, band interpolation and Boltzmann transport, 2 runs (3 atoms, 3 bands): 5 s (107 irreducible k-points) and 5 s (294 irreducible k-points) on 4 vCPUs (AMD EPYC).", "Together these used 3.0 vCPU-minutes."]}}